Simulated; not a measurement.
{"title": "Dissociative adsorption, on bare Ag(111): N₂H₄ dissociates at its N–N bond", "sort": "dissociative adsorption", "process": "Steps of this sort occur in chemical vapour and atomic layer deposition. These molecules and this surface are one of many combinations that were calculated for comparison, and need not be a working process.", "equation": "N₂H₄ → NH₂* + NH₂*", "notation": "A star marks what is bound to the surface.", "surface": "bare Ag(111)", "molecules": ["N₂H₄, hydrazine"], "series": [{"series": "on several surfaces: N₂H₄ dissociates at its N–N bond", "what_changes": "the surface", "here": "bare Ag(111)"}], "method": {"slab": "The slab was cut from the bulk crystal, with 4 atomic layers. The lowest 2 are held at the bulk's places. The cell has r²SCAN+rVV10's own lattice constants. For this record DFT relaxed all but the 32 held atoms of the slab's 64 (Ag₆₄), in a periodic cell of 11.53 by 11.53 Å at 120° (1.15 nm²) that is 25 Å high.", "dft": "Plane-wave PAW DFT in our DFT code, with a cutoff of 510 eV (around which the plane waves fade out), a 4×4 mesh of k-points shifted from Γ by 0.5 and 0.5 of a step, Gaussian smearing of 0.2 eV and a dipole correction. Each gas is one molecule in a box, at the same cutoff. Structures were converged on r²SCAN+rVV10's own forces, to 0.03 eV/Å unless a doubt says otherwise, by our optimiser, in which a learned potential only chooses the next point. Each energy is then a single point with a search for lower electronic states, magnetic ones included. The values in rev-vdW-DF2 and RPBE are such single points on r²SCAN+rVV10's structures, and not those methods' own minima or saddles. RPBE has no dispersion term, so can put a state that dispersion binds, as it does a large adsorbed molecule, far too high.", "search": "Paths were searched with the potential PET-MAD (PET-MAD-S 1.6, learned from r²SCAN without spin), with D3(BJ) added. From 2 choices of reacting atoms it relaxed 200 poses with the bonds half made, tried to climb from 13 of them to saddles, and drove the bonds from 20 other starts, and found 32 paths, repeats included. The choices were of these sorts: over one Ag atom; with the molecule's N brought to an Ag atom bonded to nine Ag, and its N to an Ag atom bonded to nine Ag. A second learned potential made 134 further searches for saddles and relaxed 200 poses of the adsorbed gas. The path that is given began as the second potential's proposal. 5 of the lowest paths were then tried in DFT. The record gives one that runs downhill from the gas if there is one, and otherwise the lowest, preferring those without side reactions. Each saddle has a negative curvature in DFT, and was followed down on both sides. A lower path, or another reaction altogether, may exist. Any barrier between the gas and the path's start wasn't searched for in DFT.", "zero_point_terms": "They are harmonic, from the vibrations of 8 atoms at and around the reacting bonds, with all the others held. Each is for r²SCAN+rVV10's own states, and needn't suit a method whose value is between others.", "warnings": "The optimiser's points go through the program's interface for dynamics, which can warn of a trajectory's energy whenever the search jumps to an unrelated structure. A real change of electronic state at a given structure shows against its single point, and is then listed as a doubt."}, "known_errors": ["This sort of step missed our check against measurements. Against 10 barriers from the gas to the dissociation of H₂, CH₄ and NH₃ on elemental metals, derived from experiments, r²SCAN+rVV10 was off by 0.34 eV on average (55% of their mean size), and too low in 9. Of 24 differences over 0.3 eV between those cases, r²SCAN+rVV10 had the right sign in 24, and was off by 0.26 eV (35%) on average. Most of the references are for a rigid face, where ours relaxes. That of H₂ on Ru is on the way in from the gas, where ours is a later saddle. No precursor was checked.", "In 97 random steps of this kind, searched with one potential, a second search with twice the tries found a path more than 0.1 eV lower, or one with no barrier, in 16, where barriers averaged 0.9 eV. Three slower ones hadn't ended, and neither search can find a mechanism that wasn't among its routes.", "On our structures, mostly of non-metals, VASP's single points repeated 133 of r²SCAN+rVV10's barriers to 0.008 eV on average (1% of their mean size), and 159 reaction energies to 0.012 eV (1%). A finer k-mesh moved such values by under 0.01 eV on average (under 1%), and by 0.17 eV at most.", "Energies are electronic ones, extrapolated to no smearing, with no zero-point, thermal or entropy terms and no spin–orbit coupling. They hold for this slab and coverage, and the slab's size wasn't varied for this case."], "reacting_bonds": {"site_and_mechanism": "with the molecule's N brought to an Ag atom bonded to nine Ag, and its N to an Ag atom bonded to nine Ag", "bonds_to_break": ["N65–N66"], "pairs_that_the_search_drew_together": ["N65–Ag53", "N66–Ag52"]}, "outcome": "One saddle was found on the path.", "values": [{"quantity": "barrier", "definition": "The energy of the saddle less that of the path's start.", "eV": {"r²SCAN+rVV10": 1.27, "rev-vdW-DF2": 1.23, "RPBE": 1.26}, "agreement": "The slab's 2 methods with dispersion span 0.04 eV, or 3% of r²SCAN+rVV10's value.", "zero_point_term_to_add_eV": {"r²SCAN+rVV10": -0.18}}, {"quantity": "saddle's energy from the gas", "definition": "The energy of the saddle less that of the reactants apart. It's negative where the saddle lies below the gas's level.", "eV": {"r²SCAN+rVV10": 0.53, "rev-vdW-DF2": 0.66, "RPBE": 1.36}, "agreement": "The slab's 2 methods with dispersion agree on the sign, and span 0.13 eV, or 25% of r²SCAN+rVV10's value. RPBE, without dispersion, has the same sign as r²SCAN+rVV10.", "zero_point_term_to_add_eV": {"r²SCAN+rVV10": -0.13}}, {"quantity": "reverse barrier", "definition": "The energy of the saddle less that of the path's end.", "eV": {"r²SCAN+rVV10": 0.07, "rev-vdW-DF2": -0.05, "RPBE": 0.01}, "agreement": "The slab's 2 methods with dispersion disagree on the sign, and span 0.12 eV.", "zero_point_term_to_add_eV": {"r²SCAN+rVV10": 0.04}}, {"quantity": "largest rise", "definition": "Each method's own largest rise from one state to a later one, between the reactants and the products, among the states that it calculated. In r²SCAN+rVV10 it's from the path's start to the saddle.", "eV": {"r²SCAN+rVV10": 1.27, "rev-vdW-DF2": 1.28, "RPBE": 1.36}, "agreement": "The slab's 2 methods with dispersion span 0.01 eV, or 1% of r²SCAN+rVV10's value.", "zero_point_term_to_add_eV": {"r²SCAN+rVV10": -0.18}}, {"quantity": "adsorption energy", "definition": "The energy of the path's start less that of the reactants apart. It's negative where the gas binds, before it reacts. Only places near the reacting sites were searched.", "eV": {"r²SCAN+rVV10": -0.73, "rev-vdW-DF2": -0.58, "RPBE": 0.1}, "agreement": "The slab's 2 methods with dispersion agree on the sign, and span 0.15 eV, or 21% of r²SCAN+rVV10's value. RPBE, without dispersion, has the opposite sign to r²SCAN+rVV10.", "zero_point_term_to_add_eV": {"r²SCAN+rVV10": 0.05}}, {"quantity": "reaction energy", "definition": "The energy of the path's end less that of the reactants apart. It's negative where the step releases energy. The product is the minimum in which this path ends, and may not be the lowest.", "eV": {"r²SCAN+rVV10": 0.47, "rev-vdW-DF2": 0.7, "RPBE": 1.35}, "agreement": "The slab's 2 methods with dispersion agree on the sign, and span 0.23 eV, or 49% of r²SCAN+rVV10's value. RPBE, without dispersion, has the same sign as r²SCAN+rVV10.", "zero_point_term_to_add_eV": {"r²SCAN+rVV10": -0.17}}, {"quantity": "reaction energy to the lowest product found", "definition": "The same equation's energy, to the lowest product of a separate search over sites and conformers, which a learned potential proposed and DFT relaxed. No path to that product was calculated. This case's series take this value. Its route or site, before it relaxed: with the molecule's N brought to an Ag atom bonded to nine Ag, and its N to an Ag atom bonded to nine Ag. In it N65 is bonded to H68, H67, Ag53 and Ag56; N66 is bonded to H70, H69, Ag51 and Ag52.", "eV": {"r²SCAN+rVV10": -0.97, "rev-vdW-DF2": -0.57, "RPBE": 0.33}, "agreement": "The slab's 2 methods with dispersion agree on the sign, and span 0.40 eV, or 41% of r²SCAN+rVV10's value. RPBE, without dispersion, has the opposite sign to r²SCAN+rVV10."}], "rate_constants": {"about": "log₁₀ of rates in s⁻¹ over one saddle at one site, by harmonic transition-state theory. Each takes its method's energies, and r²SCAN+rVV10's quantum vibrations of the atoms that the zero-point terms cover, with those under 50 cm⁻¹ raised to that. The spread is that of the methods with dispersion. It isn't the whole error, since tunnelling, other paths, anharmonic motion and the other atoms' entropy are left out. None is given where a barrier is too low for the theory, or from a molecule that the method binds by under 3kT. They haven't been checked against measurements, and aren't rates of growth or etching.", "tables": [{"of": "From the gas over the saddle. It's for a free site and an ideal gas at 1 Torr, and holds while adsorbed molecules mostly desorb again. None is given where they would mostly fill the site.", "rates": [{"celsius": 100, "log10_per_second": {"r²SCAN+rVV10": -3.4, "rev-vdW-DF2": -5.1, "RPBE": -14.5}, "spread_in_decades": 1.7}, {"celsius": 200, "log10_per_second": {"r²SCAN+rVV10": -2.0, "rev-vdW-DF2": -3.4, "RPBE": -10.8}, "spread_in_decades": 1.4}, {"celsius": 300, "log10_per_second": {"r²SCAN+rVV10": -1.1, "rev-vdW-DF2": -2.2, "RPBE": -8.3}, "spread_in_decades": 1.1}, {"celsius": 400, "log10_per_second": {"r²SCAN+rVV10": -0.4, "rev-vdW-DF2": -1.3, "RPBE": -6.6}, "spread_in_decades": 0.9}]}, {"of": "From the path's start over the saddle. The molecule can desorb instead, so this doesn't rank gases by how readily they react.", "rates": [{"celsius": 100, "log10_per_second": {"r²SCAN+rVV10": -1.6, "rev-vdW-DF2": -1.2, "RPBE": null}, "spread_in_decades": 0.4}, {"celsius": 200, "log10_per_second": {"r²SCAN+rVV10": 1.6, "rev-vdW-DF2": 2.0, "RPBE": null}, "spread_in_decades": 0.4}, {"celsius": 300, "log10_per_second": {"r²SCAN+rVV10": 3.8, "rev-vdW-DF2": 4.1, "RPBE": null}, "spread_in_decades": 0.3}, {"celsius": 400, "log10_per_second": {"r²SCAN+rVV10": 5.3, "rev-vdW-DF2": 5.5, "RPBE": null}, "spread_in_decades": 0.2}]}, {"of": "Backwards from the path's end over the saddle.", "rates": [{"celsius": 100, "log10_per_second": {"r²SCAN+rVV10": 10.7, "rev-vdW-DF2": null, "RPBE": 11.4}}, {"celsius": 200, "log10_per_second": {"r²SCAN+rVV10": 10.9, "rev-vdW-DF2": null, "RPBE": 11.5}}, {"celsius": 300, "log10_per_second": {"r²SCAN+rVV10": 11.1, "rev-vdW-DF2": null, "RPBE": 11.6}}, {"celsius": 400, "log10_per_second": {"r²SCAN+rVV10": 11.2, "rev-vdW-DF2": null, "RPBE": 11.6}}]}]}, "notes": ["Where two minima follow each other on the path, the saddle between them wasn't located. They can differ in conformation or in bonding."], "states": {"about": "All of these are r²SCAN+rVV10's, unless a key names another method. An atom's number is its place in the cell, and a bonded neighbour is any atom within about 1.3 times the sum of the covalent radii, which at a saddle can be a mere contact. Energies count from the surface before the step, with any arriving gas far away. An imaginary wavenumber is from DFT's curvature along a direction that the optimiser's model gave, so its size is a lower limit. Stiff vibrations are the harmonic ones above 1300 cm⁻¹, of the atoms around the reacting bonds alone. Atoms' moments are Hirshfeld's. Where a molecule has no bound empty level, its LUMO is a state of its box. A d band's centre is taken from 10 eV below the Fermi level to 5 eV above. The dipole is the whole cell's, and is positive where its positive end is on top.", "in_order": [{"state": "the surface before the step", "is": "a minimum", "bonded_neighbours_Å": {"Ag52": "9 Ag at 2.87 to 2.88", "Ag53": "9 Ag at 2.87 to 2.88"}, "bader_charges_e": {"Ag52": -0.02, "Ag53": -0.02}, "work_function_eV": 4.51, "d_band_centres_from_the_fermi_level_eV": {"Ag52": -4.42, "Ag53": -4.42}, "dipole_e_Å": 0.0}, {"state": "the arriving gas", "is": "a molecule of N₂H₄", "lengths_Å": {"N65–N66": 1.43}, "stiff_vibrations_per_cm": [1305, 1338, 1673, 1686, 3441, 3453, 3547, 3556], "bonded_neighbours_Å": {"N65": "H68 1.01, H67 1.02, N66 1.43", "N66": "H69 1.01, H70 1.02, N65 1.43"}, "bader_charges_e": {"N65": -0.69, "N66": -0.69}, "homo_lumo_gap_eV": {"r²SCAN+rVV10": 5.77}}, {"state": "the path's start", "is": "a minimum", "energy_eV": -0.73, "lengths_Å": {"N65–N66": 1.44, "N65–Ag53": 2.53, "N66–Ag52": 3.42}, "stiff_vibrations_per_cm": [1367, 1641, 1654, 3397, 3400, 3490, 3497], "bonded_neighbours_Å": {"Ag52": "9 Ag at 2.83 to 2.96", "Ag53": "N65 2.53, 9 Ag at 2.86 to 2.96", "N65": "H68 1.02, H67 1.02, N66 1.44, Ag53 2.53", "N66": "H69 1.02, H70 1.02, N65 1.44, Ag56 2.52"}, "bader_charges_e": {"Ag52": -0.07, "Ag53": 0.09, "N65": -0.7, "N66": -0.7, "sum over the atoms from the gas": 0.09}, "work_function_eV": 3.45, "dipole_e_Å": 0.67, "other_bonds_since_the_reactants": "Ag56–N66 formed"}, {"state": "intermediate 1", "is": "a minimum", "energy_eV": -0.73, "lengths_Å": {"N65–N66": 1.43, "N65–Ag53": 2.53, "N66–Ag52": 2.53}}, {"state": "the saddle", "is": "a saddle", "energy_eV": 0.53, "lengths_Å": {"N65–N66": 2.07, "N65–Ag53": 2.2, "N66–Ag52": 2.2}, "imaginary_wavenumber_per_cm": 396, "stiff_vibrations_per_cm": [1492, 1514, 3413, 3417, 3533, 3537], "bonded_neighbours_Å": {"Ag52": "N66 2.20, 9 Ag at 2.85 to 3.00", "Ag53": "N65 2.20, 9 Ag at 2.85 to 3.00", "N65": "H68 1.02, H67 1.02, Ag53 2.20", "N66": "H69 1.02, H70 1.02, Ag52 2.20"}, "bader_charges_e": {"Ag52": 0.17, "Ag53": 0.17, "N65": -0.88, "N66": -0.88, "sum over the atoms from the gas": -0.33}, "moments_muB": {"cell": -0.69, "Ag52": -0.01, "Ag53": -0.01, "N65": -0.29, "N66": -0.29}, "work_function_eV": 3.9, "dipole_e_Å": 0.4}, {"state": "the path's end", "is": "a minimum", "energy_eV": 0.47, "lengths_Å": {"N65–N66": 2.44, "N65–Ag53": 2.15, "N66–Ag52": 2.15}, "stiff_vibrations_per_cm": [1495, 1508, 3453, 3459, 3574, 3576], "bonded_neighbours_Å": {"Ag52": "N66 2.15, 9 Ag at 2.86 to 2.98", "Ag53": "N65 2.15, 9 Ag at 2.86 to 2.98", "N65": "H68 1.01, H67 1.02, Ag53 2.15", "N66": "H69 1.01, H70 1.02, Ag52 2.15"}, "bader_charges_e": {"Ag52": 0.19, "Ag53": 0.19, "N65": -0.96, "N66": -0.96, "sum over the atoms from the gas": -0.5}, "moments_muB": {"cell": 0.95, "Ag52": 0.02, "Ag53": 0.02, "N65": 0.43, "N66": 0.43}, "work_function_eV": 4.08, "dipole_e_Å": 0.28}]}, "structures": {"about": "Positions in Å of the reacting groups and the atoms that hold them, with the vacuum along +z. The slab is periodic in its plane, so two bonded atoms may be printed a cell apart. The minima and saddles are r²SCAN+rVV10's.", "the path's start": "Ag52 1.39 4.14 12.99; Ag53 2.85 6.68 13.09; Ag56 4.35 4.14 13.08; N65 3.50 6.12 15.46; N66 3.69 4.70 15.46; H67 3.04 6.45 16.31; H68 4.41 6.56 15.41; H69 2.77 4.27 15.40; H70 4.15 4.37 16.31", "the saddle": "Ag52 1.41 4.11 13.08; Ag53 2.91 6.71 13.08; Ag56 4.36 4.14 13.00; N65 2.70 6.30 15.24; N66 1.59 4.55 15.24; H67 2.16 6.90 15.85; H68 3.52 6.00 15.77; H69 0.77 4.85 15.76; H70 2.12 3.94 15.86", "the path's end": "Ag52 1.42 4.12 13.09; Ag53 2.90 6.70 13.09; Ag56 4.36 4.14 13.01; N65 2.80 6.45 15.22; N66 1.50 4.39 15.22; H67 2.21 7.01 15.83; H68 3.57 6.09 15.77; H69 0.72 4.76 15.76; H70 2.08 3.84 15.84"}, "run_times": ["search for the step's paths with the learned potential PET-MAD and D3(BJ) (70 atoms): 1,272 s on 16 vCPUs (AMD EPYC).", "first guesses at the step's saddles with the learned potential PET-MAD and D3(BJ) (70 atoms): 188 s on 16 vCPUs (AMD EPYC).", "searches for saddles and their ends with a learned potential, and not DFT, 3 runs (70 atoms): 6 to 214 s each on one shared H100.", "turning groups about their bonds, with no energies: 2 s on 4 vCPUs (AMD EPYC).", "relaxations with a learned potential, and not DFT, 2 runs (70 atoms): 5 to 21 s each on one shared H100.", "checks of the proposed structures with the learned potential PET-MAD and D3(BJ), 2 runs (70 atoms): 20 to 88 s each on 8 vCPUs (AMD EPYC, Intel Xeon).", "r²SCAN+rVV10 relaxation in our DFT code, with the learned potential PET-MAD choosing the steps, 8 runs (64 to 70 atoms): 114 to 598 s each on 16 vCPUs (AMD EPYC, Intel Xeon).", "r²SCAN+rVV10 single point in our DFT code, with a search for lower electronic states, 11 runs (64 to 70 atoms): 533 to 3,436 s each on 16 vCPUs (AMD EPYC, AMD EPYC 9755, Intel Xeon).", "r²SCAN+rVV10 relaxation of a molecule in our DFT code, with the learned potential PET-MAD choosing the steps (6 atoms): 12 s on 8 vCPUs (AMD EPYC).", "r²SCAN+rVV10 single point of a molecule in our DFT code, with a search for lower electronic states (6 atoms): 12 s on 8 vCPUs (AMD EPYC).", "r²SCAN+rVV10 search for saddles and their ends in our DFT code, with the learned potential PET-MAD choosing the steps (70 atoms): 3,148 s on 16 vCPUs (AMD EPYC).", "r²SCAN+rVV10 search for saddles and their ends in our DFT code, with the learned potential PET-MAD choosing the steps (70 atoms): 54,472 s on 32 vCPUs (AMD EPYC).", "r²SCAN+rVV10 single point in our DFT code, with a search for lower electronic states, 4 runs (70 atoms): 313 to 929 s each on 32 vCPUs (AMD EPYC, AMD EPYC 9755, Intel Xeon).", "search for the lowest product with the learned potential PET-MAD and D3(BJ) (70 atoms): 194 s on 16 vCPUs (Intel Xeon).", "rev-vdW-DF2 single point in our DFT code, with a search for lower electronic states, 2 runs (64 to 70 atoms): 740 to 1,574 s each on 16 vCPUs (AMD EPYC 9755, Intel Xeon).", "RPBE single point in our DFT code, with a search for lower electronic states, 2 runs (64 to 70 atoms): 265 to 660 s each on 16 vCPUs (AMD EPYC, AMD EPYC 9755).", "rev-vdW-DF2 single point of a molecule in our DFT code, with a search for lower electronic states (6 atoms): 9 s on 8 vCPUs (AMD EPYC).", "RPBE single point of a molecule in our DFT code, with a search for lower electronic states (6 atoms): 5 s on 8 vCPUs (AMD EPYC).", "rev-vdW-DF2 single points on 3 structures in our DFT code, with a search for lower electronic states (70 atoms): 1,168 s on 32 vCPUs (Intel Xeon 6975P-C).", "RPBE single points on 3 structures in our DFT code, with a search for lower electronic states (70 atoms): 1,341 s on 32 vCPUs (AMD EPYC 9755).", "r²SCAN+rVV10 force constants by finite differences in our DFT code, 2 runs (70 atoms): 2,173 to 3,805 s each on 32 vCPUs (AMD EPYC, Intel Xeon 6975P-C).", "r²SCAN+rVV10 force constants by finite differences in our DFT code (6 atoms): 61 s on 8 vCPUs (AMD EPYC).", "r²SCAN+rVV10 force constants by finite differences in our DFT code, 2 runs (64 to 70 atoms): 1,624 to 3,283 s each on 16 vCPUs (Intel Xeon, Intel Xeon 6975P-C)."]}